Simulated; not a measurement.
{"formula": "La8Ir3PtAu4", "space_group": "R-3m", "property": "Mössbauer parameters", "of": {"nucleus": "193Ir"}, "method": {"name": "r²SCAN", "program": "dft", "known_error": "These runs use's own PAW data, which differ from the ground state's."}, "notes": ["Spin–orbit coupling is left out, which can move the gradients at and beside Ir, Pt and Au. In our tests it moved some heavy elements' by next to nothing, and Bi's in Bi₂Se₃ by over half."], "values": {"sites": {"Ir": {"isomer_shift_mm_per_s": 3.64, "quadrupole_splitting_mm_per_s": -0.86, "Vzz_1e21_V_per_m2": -5.61, "asymmetry": 0.01, "Vzz_axis": "at 68° to its shortest bond (to La)"}}}, "structure": {"cell": {"a": 8.506, "c": 21.552}, "sites": [["La", "6c", 0, 0, 0.2399], ["La", "18h", 0.1632, 0.8368, 0.0929], ["Ir", "9d", 0.5, 0, 0.5], ["Pt", "3b", 0, 0, 0.5], ["Au", "3a", 0, 0, 0], ["Au", "9e", 0.5, 0, 0]], "relaxed_in": "r²SCAN", "starting_structure": "a calculated one from the Alexandria database"}, "ground_state": {"method": "r²SCAN", "program": "dft", "energy_above_hull_meV_per_atom": 33, "magnetic_order": "none"}, "notes_on_the_results": {"notes": ["The parameters are for atoms at rest. Velocities are for the γ ray of 73 keV. The splitting has the sign of eQVzz, for the ground level's tabulated quadrupole moment Q of +751 mb (Stone, IAEA, INDC(NDS)-0833, 2021).", "By Löwdin's projections in the DFT code, Ir's d orbitals hold 8.18 electrons, and dxy + dx²−y² − (dxz + dyz)/2 − dz² is −0.04, with z along the axis of Vzz. These counts move charge from anions to cations, so they compare only between sites with like neighbours, and to about 0.03 electron. A positive imbalance makes Vzz more positive, but uneven p orbitals, which aren't counted, often outweigh it.", "The isomer shift is against Ir metal, from the density at the nucleus by a straight line that is fitted to the measured shifts of 7 sites. So few sites make the known error itself unsure, and five of them are complex ions, which we calculated in salts of our own choice."]}, "run_times": {"this_property": ["r²SCAN single point with electric field gradients (16 atoms, 432 k-points): 2.5 min on 4 vCPUs (Intel Xeon).", "r²SCAN single point with electric field gradients on a coarser k-mesh as a check (16 atoms, 6×6×6 k-mesh): 42 s on 4 vCPUs (Intel Xeon).", "r²SCAN single point (16 atoms, 8×8×8 k-mesh): 40 s on 16 vCPUs (AMD EPYC).", "Together these used 23 vCPU-minutes."]}}